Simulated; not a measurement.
{"formula": "ZrRhBi", "space_group": "F-43m", "property": "Bader charges", "method": {"name": "r²SCAN, with Bader's analysis of the density", "program": "our DFT code", "known_error": "In our tests on over 100 crystals, our DFT code's and VASP's mean charges of an element differed by 0.01 e in the median, and by about 0.3 e at most, in perchlorates, where our DFT code's match a calculation with all the electrons."}, "notes": ["A Bader charge is not an oxidation state: in a salt it's usually smaller, and in an alloy it also counts how the atoms share the space.", "Our own script averages the atoms' charges, and gives any maximum of the density on a bond between two like atoms of a non-metal or metalloid to those atoms.", "The values leave out spin–orbit coupling."], "caution": "The crystal's structure or ground state is in some doubt; see the notes after the results.", "structure": {"cell": {"a": 6.406}, "sites": [["Zr", "4a", 0, 0, 0], ["Rh", "4c", 0.25, 0.25, 0.25], ["Bi", "4b", 0.5, 0.5, 0.5]], "relaxed_in": "r²SCAN", "starting_structure": "a calculated one, made by putting other elements into a structure from the Materials Project or the Crystallography Open Database and relaxing it with the learned potential PET-OMat"}, "values": {"mean_charges_e": {"Zr": 1.62, "Rh": -1.32, "Bi": -0.3}, "mean_basin_volumes_Å3": {"Zr": 15.6, "Rh": 22.6, "Bi": 27.6}}, "ground_state": {"method": "r²SCAN", "program": "our DFT code", "energy_above_hull_meV_per_atom": 0, "magnetic_order": "none"}, "notes_on_the_results": {"notes": ["The remaining notes are on the crystal's structure and ground state.", "Spin–orbit coupling narrows the gap in r²SCAN little, if at all. In our tests on such compounds of Pb, Bi or Po, that gap was typically 20 to 30% narrower than HSE06's, which may itself be too wide."]}, "run_times": {"this_property": ["Our DFT code, r²SCAN single point with Bader charges (3 atoms, 8×8×8 k-mesh): 5 s on 4 vCPUs (AMD EPYC)."]}}